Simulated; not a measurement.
{"material": "amorphous SiO₂/largely crystalline HfO₂ with an oxide layer of Cs", "family": "dipole layers between amorphous silica and largely crystalline hafnia", "design": {"dopant": "Cs", "codopant": null, "share": 50}, "added_cations_1e14_per_cm2": {"Cs": 7.26}, "method": "Learned potentials made this structure. NEP89 quenched the two films, and PET-MAD relaxed them, and then, with every mass set to 25 u, melted the middle of the stack at 5000 K, held it at 3200 K for 4.5 ps, cooled it to 1400 K in 9 ps and then to 100 K, and relaxed it. r²SCAN at 500 eV (PAW, Γ point, dipole correction) then relaxed it for up to 12 steps, towards 0.12 eV/Å. Atoms tagged 0 stayed where the potentials put them, and those tagged 2 moved as one body. The undoped stacks' and crystalline oxides' values were calculated beforehand in the DFT code, with the same PAW files. A threshold shift is the vacuum step of a blank, which is the same stack with a layer of HfO₂, less this stack's.", "check_against_measurements": "This method missed its check: for six elements, differences between mean shifts were 0.32 V off, where 0.25 was allowed and predicting no change gives 0.44. That supports a large change's direction, and not its size. The other quantities are unchecked. No measured shift was compared for Cs.", "limits": "There is no silicon channel, gate metal or fixed charge, and the layer was put at the interface by hand. The potentials have no explicit long-range electrostatics. PET-MAD's energies favour large dipoles more than r²SCAN's do, so it probably exaggerates differences between layers. The slab's free faces can set its gap. The melt's height is fixed by an assumed volume for each oxide, which the added thickness mostly repeats.", "note": "This is one small glass. Its step scatters from glass to glass by 0.6 to 1.2 V, depending on the layer, so only the mean of many is a prediction. A state's shares are as the DFT code divides it among the atoms, and another division would give other shares.", "zero_of_the_shifts": "The blank only adds HfO₂ to HfO₂, which should shift nothing, yet its vacuum step lies 0.26 ± 0.05 V from that of the stack with no layer, for an unknown cause. So the zero of these shifts is unsure by about that much, and those from the blank were mostly more negative than the measured ones.", "threshold_shift_of_all_cells_V": {"mean": -2.41, "standard_error": 0.131, "cells": 118, "mean_from_the_stack_with_no_layer": -2.133}, "r2SCAN": {"vacuum_step_hafnia_less_silica_eV": -1.708, "slab_gap_eV": 3.385, "highest_filled_state_shares": {"O": 0.93, "Si": 0.05, "Hf": 0.0, "Cs": 0.02}, "lowest_empty_state_shares": {"O": 0.39, "Si": 0.0, "Hf": 0.61, "Cs": 0.0}, "threshold_shift_V": -0.117, "largest_force_left_eV_per_angstrom": 0.444, "dopants": {"Cs": {"effective_coordination_number": 5.4, "oxygen_bond_angstrom": 3.037, "share_of_its_oxygens_on_Si": 0.68, "share_of_its_oxygens_on_Hf": 0.35}}, "Si_O_Si_bridges": 45, "oxygens_on_one_Si": 6, "O_O_bonds": 0}, "structure_from_the_learned_potentials": {"cell_angstrom": [10.5, 10.5, 30.0], "elements": "O Si O O O O O O Si Si O O O Si O O O Si O O Si O O O Si Si O Si Si Si Si O O O O O O Si Si O Si O Si O O O O O Si Si O O O Si O O O Si O O Si O Si O O Si Si O O O O O Hf O O O Hf O O O O O O O O O Hf O Hf O O O O O O O Hf O O O O O Hf O Hf O O O Hf O Hf Hf Hf O O O Hf O Hf Hf O O O Hf Hf O Hf O Hf O O Hf O O O Hf O Hf Hf Hf O Hf O O O Cs O Cs Cs Cs Cs O Cs O Cs Cs", "tags": "110000110001111101010001101100011000100010010101110001001001010101101000212111222211222212122122111221111212222212121111211221222122111112122111111111111111", "positions_angstrom": [[2.95, 2.918, 11.873], [0.909, 0.947, 9.111], [7.84, 9.416, 5.496], [8.157, 5.403, 7.285], [1.144, 0.239, 5.743], [3.814, 4.537, 5.483], [6.367, 8.886, 10.25], [6.596, 0.905, 9.557], [5.002, 1.686, 6.018], [2.759, 5.348, 6.446], [5.724, 2.92, 5.272], [3.004, 0.368, 11.663], [4.226, 10.154, 9.434], [3.033, 9.702, 10.473], [7.419, 5.127, 11.422], [5.913, 7.084, 12.107], [7.448, 3.324, 8.794], [9.057, 5.291, 11.313], [1.737, 1.59, 7.865], [3.023, 8.241, 11.014], [8.158, 5.497, 5.658], [0.932, 2.723, 5.545], [3.029, 6.828, 5.864], [9.295, 5.004, 9.667], [9.469, 8.451, 11.662], [9.995, 9.21, 8.548], [9.75, 8.748, 10.083], [1.971, 1.608, 11.726], [6.322, 9.556, 6.062], [4.019, 7.942, 6.48], [8.679, 4.283, 8.336], [5.41, 5.791, 9.772], [9.591, 6.824, 11.724], [1.177, 5.092, 6.345], [6.14, 9.698, 7.68], [0.122, 8.522, 5.5], [0.99, 1.283, 12.998], [4.744, 5.787, 8.342], [5.435, 4.437, 5.727], [9.903, 0.354, 8.598], [5.906, 5.688, 11.323], [5.652, 0.36, 5.402], [0.051, 3.935, 6.123], [5.505, 2.297, 12.723], [9.838, 3.474, 7.517], [5.075, 2.959, 10.079], [8.956, 8.503, 7.536], [1.661, 10.179, 9.734], [10.488, 0.166, 13.785], [6.114, 2.347, 8.974], [4.578, 7.365, 7.917], [5.369, 8.294, 5.648], [9.338, 4.465, 5.169], [6.373, 8.654, 11.882], [8.583, 6.984, 5.258], [2.973, 9.179, 6.389], [0.971, 1.942, 10.42], [1.333, 9.26, 6.346], [5.412, 1.902, 7.564], [4.791, 4.729, 12.004], [9.041, 8.372, 5.914], [5.561, 9.535, 12.871], [1.845, 1.586, 6.245], [7.993, 8.796, 12.2], [5.596, 4.886, 7.289], [4.631, 3.088, 11.718], [5.813, 9.996, 9.232], [3.397, 1.702, 5.836], [10.438, 9.3, 12.723], [3.217, 5.222, 8.029], [0.969, 8.95, 7.903], [6.674, 5.241, 5.028], [6.487, 7.699, 24.545], [6.674, 0.115, 19.508], [10.443, 5.961, 24.919], [1.537, 4.463, 19.602], [8.314, 9.538, 19.151], [9.304, 2.429, 21.354], [2.385, 9.457, 24.966], [5.19, 9.448, 24.915], [2.704, 4.202, 23.142], [10.484, 4.212, 22.956], [4.343, 9.359, 21.208], [6.357, 2.539, 20.537], [2.386, 5.951, 24.96], [7.959, 0.702, 23.154], [6.485, 0.7, 24.542], [7.631, 9.453, 24.972], [10.384, 4.094, 20.744], [10.49, 0.704, 22.959], [4.084, 4.04, 19.093], [10.435, 2.464, 24.91], [2.709, 0.702, 23.151], [4.054, 5.921, 21.282], [5.24, 7.694, 22.957], [7.962, 7.707, 23.161], [2.837, 9.203, 19.568], [1.261, 2.272, 20.715], [1.451, 1.834, 17.767], [5.233, 4.198, 22.949], [2.379, 2.456, 24.961], [1.732, 9.434, 17.931], [5.261, 0.851, 20.72], [9.239, 9.487, 21.223], [2.576, 2.543, 19.282], [10.492, 7.718, 22.966], [3.668, 0.705, 19.381], [7.956, 4.208, 23.149], [3.824, 5.951, 23.432], [7.626, 2.453, 24.96], [9.074, 5.957, 23.445], [1.236, 4.205, 24.539], [2.915, 5.864, 18.993], [5.239, 0.695, 22.954], [1.772, 7.334, 19.936], [5.188, 5.944, 24.911], [5.382, 7.48, 20.778], [0.722, 10.3, 15.22], [0.095, 7.841, 20.84], [8.092, 6.172, 19.198], [5.184, 2.452, 24.908], [9.509, 7.738, 19.164], [4.195, 7.65, 19.159], [1.242, 7.707, 24.549], [1.236, 0.706, 24.544], [3.908, 2.47, 21.3], [3.825, 9.452, 23.438], [7.631, 5.95, 24.97], [9.069, 2.457, 23.436], [6.479, 5.625, 20.394], [10.441, 9.465, 24.93], [3.82, 2.452, 23.431], [9.808, 0.572, 19.091], [7.067, 8.002, 19.852], [8.947, 9.761, 17.25], [0.397, 0.13, 17.249], [9.137, 4.438, 19.298], [6.482, 4.201, 24.537], [10.497, 0.768, 20.92], [9.078, 9.457, 23.45], [2.71, 7.704, 23.154], [5.216, 4.094, 20.827], [1.345, 9.673, 20.849], [9.668, 6.023, 21.309], [9.857, 4.325, 12.247], [8.345, 1.896, 11.635], [9.092, 0.802, 14.111], [3.073, 8.662, 13.841], [8.984, 7.626, 15.395], [6.36, 0.716, 14.802], [1.876, 5.643, 10.674], [7.505, 6.038, 17.429], [7.651, 2.534, 17.975], [2.741, 5.884, 17.157], [0.721, 3.724, 14.723], [5.177, 5.626, 15.742]]}, "structure_after_r2SCAN": {"cell_angstrom": [10.5, 10.5, 30.0], "elements": "O Si O O O O O O Si Si O O O Si O O O Si O O Si O O O Si Si O Si Si Si Si O O O O O O Si Si O Si O Si O O O O O Si Si O O O Si O O O Si O O Si O Si O O Si Si O O O O O Hf O O O Hf O O O O O O O O O Hf O Hf O O O O O O O Hf O O O O O Hf O Hf O O O Hf O Hf Hf Hf O O O Hf O Hf Hf O O O Hf Hf O Hf O Hf O O Hf O O O Hf O Hf Hf Hf O Hf O O O Cs O Cs Cs Cs Cs O Cs O Cs Cs", "tags": "110000110001111101010001101100011000100010010101110001001001010101101000212111222211222212122122111221111212222212121111211221222122111112122111111111111111", "positions_angstrom": [[3.007, 2.867, 11.89], [0.924, 0.933, 9.11], [7.84, 9.416, 5.496], [8.157, 5.403, 7.285], [1.144, 0.239, 5.743], [3.814, 4.537, 5.483], [6.438, 8.811, 10.151], [6.622, 0.884, 9.574], [5.002, 1.686, 6.018], [2.759, 5.348, 6.446], [5.724, 2.92, 5.272], [3.068, 0.341, 11.623], [4.251, 10.122, 9.43], [3.053, 9.662, 10.463], [7.407, 4.957, 11.41], [6.045, 7.023, 12.056], [7.448, 3.324, 8.794], [9.037, 5.192, 11.297], [1.737, 1.59, 7.865], [3.03, 8.168, 10.912], [8.158, 5.497, 5.658], [0.932, 2.723, 5.545], [3.029, 6.828, 5.864], [9.309, 4.966, 9.667], [9.436, 8.383, 11.582], [9.995, 9.21, 8.548], [9.718, 8.671, 10.025], [2.018, 1.564, 11.692], [6.322, 9.556, 6.062], [4.019, 7.942, 6.48], [8.679, 4.283, 8.336], [5.454, 5.775, 9.746], [9.466, 6.758, 11.656], [1.177, 5.092, 6.345], [6.14, 9.698, 7.68], [0.122, 8.522, 5.5], [1.002, 1.202, 12.908], [4.744, 5.787, 8.342], [5.435, 4.437, 5.727], [9.903, 0.354, 8.598], [5.946, 5.629, 11.275], [5.652, 0.36, 5.402], [0.051, 3.935, 6.123], [5.579, 2.366, 12.765], [9.838, 3.474, 7.517], [5.095, 2.924, 10.089], [8.956, 8.503, 7.536], [1.665, 10.162, 9.74], [10.784, -0.124, 13.657], [6.137, 2.321, 8.974], [4.578, 7.365, 7.917], [5.369, 8.294, 5.648], [9.338, 4.465, 5.169], [6.417, 8.607, 11.774], [8.583, 6.984, 5.258], [2.973, 9.179, 6.389], [1.031, 1.954, 10.392], [1.333, 9.26, 6.346], [5.412, 1.902, 7.564], [4.791, 4.726, 11.969], [9.041, 8.372, 5.914], [5.472, 9.476, 12.639], [1.845, 1.586, 6.245], [8.001, 8.834, 12.16], [5.596, 4.886, 7.289], [4.66, 3.069, 11.712], [5.833, 9.976, 9.226], [3.397, 1.702, 5.836], [10.516, 9.164, 12.514], [3.217, 5.222, 8.029], [0.969, 8.95, 7.903], [6.674, 5.241, 5.028], [7.72, 6.413, 23.67], [7.821, -1.207, 18.621], [11.676, 4.675, 24.043], [2.794, 3.204, 18.806], [9.503, 8.26, 18.353], [10.512, 1.166, 20.498], [3.618, 8.171, 24.091], [6.423, 8.162, 24.04], [3.936, 2.916, 22.267], [11.717, 2.927, 22.08], [5.536, 8.068, 20.332], [7.575, 1.232, 19.709], [3.619, 4.665, 24.084], [9.192, -0.583, 22.279], [7.718, -0.586, 23.667], [8.864, 8.167, 24.096], [11.608, 2.806, 19.886], [11.723, -0.582, 22.083], [5.338, 2.781, 18.236], [11.668, 1.178, 24.034], [3.942, -0.584, 22.275], [5.281, 4.641, 20.406], [6.473, 6.408, 22.082], [9.195, 6.421, 22.286], [4.054, 7.947, 18.616], [2.484, 1.025, 19.97], [2.636, 0.643, 17.124], [6.466, 2.913, 22.074], [3.612, 1.17, 24.085], [2.982, 8.266, 16.97], [6.474, -0.453, 19.848], [10.474, 8.208, 20.365], [3.844, 1.307, 18.571], [11.725, 6.432, 22.091], [4.907, -0.568, 18.498], [9.189, 2.922, 22.274], [5.057, 4.665, 22.557], [8.86, 1.167, 24.085], [10.307, 4.671, 22.57], [2.469, 2.919, 23.663], [4.156, 4.597, 18.152], [6.472, -0.591, 22.079], [3.016, 6.084, 19.061], [6.422, 4.658, 24.035], [6.584, 6.207, 19.895], [1.452, 9.765, 14.627], [1.333, 6.567, 19.964], [9.355, 4.873, 18.395], [6.417, 1.166, 24.032], [10.748, 6.451, 18.324], [5.43, 6.378, 18.253], [2.474, 6.421, 23.673], [2.469, -0.58, 23.668], [5.119, 1.196, 20.425], [5.058, 8.166, 22.562], [8.864, 4.664, 24.094], [10.302, 1.171, 22.56], [7.718, 4.338, 19.556], [11.674, 8.179, 24.054], [5.053, 1.167, 22.556], [10.862, -0.567, 18.297], [8.297, 6.703, 19.027], [10.213, 8.396, 16.52], [1.498, -1.01, 16.58], [10.439, 3.142, 18.38], [7.714, 2.915, 23.662], [11.718, -0.477, 20.061], [10.311, 8.171, 22.574], [3.943, 6.418, 22.278], [6.481, 2.813, 19.96], [2.547, 8.433, 19.864], [10.875, 4.734, 20.432], [9.848, 4.287, 12.278], [8.473, 1.729, 11.815], [9.518, 0.397, 14.411], [3.48, 7.686, 13.619], [10.064, 6.295, 14.654], [6.078, 0.444, 14.701], [1.817, 5.534, 10.63], [8.718, 4.725, 16.656], [8.785, 1.326, 16.991], [3.816, 4.613, 16.338], [1.569, 3.043, 15.505], [6.315, 4.667, 14.788]]}, "run_times": ["melt and quench of 2 cells with the learned potential PET-MAD, 64 runs (156 atoms): 2,062 to 5,764 s each on 4 vCPUs (AMD EPYC, Intel Xeon).", "r²SCAN relaxation, 125 runs (156 atoms): 145 to 1,074 s each on 16 vCPUs (AMD EPYC, Intel Xeon).", "HSE06 single point, 4 runs (156 atoms): 440 to 993 s each on 16 vCPUs (AMD EPYC, Intel Xeon)."]}